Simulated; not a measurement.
{"formula": "BaPt2Au4", "space_group": "I4/mmm", "property": "Bader charges", "method": {"name": "r²SCAN, with Bader's analysis of the density", "program": "our DFT code", "known_error": "In our tests on over 100 crystals, our DFT code's and VASP's mean charges of an element differed by 0.01 e in the median, and by about 0.3 e at most, in perchlorates, where our DFT code's match a calculation with all the electrons."}, "notes": ["A Bader charge is not an oxidation state: in a salt it's usually smaller, and in an alloy it also counts how the atoms share the space.", "Our own script averages the atoms' charges, and gives any maximum of the density on a bond between two like atoms of a non-metal or metalloid to those atoms.", "Electrons between the atoms, as in an electride, count as an atom's unless the density has a maximum there.", "The values leave out spin–orbit coupling."], "structure": {"cell": {"a": 7.08, "c": 5.536}, "sites": [["Ba", "2a", 0, 0, 0], ["Pt", "4d", 0, 0.5, 0.25], ["Au", "8h", 0.3035, 0.3035, 0]], "relaxed_in": "r²SCAN", "starting_structure": "a calculated one from the Alexandria database"}, "values": {"mean_charges_e": {"Ba": 1.36, "Pt": -0.24, "Au": -0.22}, "mean_basin_volumes_Å3": {"Ba": 21.4, "Pt": 19.2, "Au": 19.7}}, "ground_state": {"method": "r²SCAN", "program": "our DFT code", "energy_above_hull_meV_per_atom": 102, "magnetic_order": "none"}, "run_times": {"this_property": ["Our DFT code, r²SCAN single point with Bader charges (7 atoms, 9×9×9 k-mesh): 11 s on 4 vCPUs (AMD EPYC)."]}}